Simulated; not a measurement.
{"formula": "Ca2N", "space_group": "R-3m", "property": "the elastic constants, and the bulk, shear and Young's moduli", "method": {"name": "small strains, starting from the crystal as relaxed in BLYP", "program": "our DFT code", "run_in": "BLYP", "as_run": ["Our DFT code strained the relaxed crystal, in BLYP."], "by_quantity": ["bulk modulus: BLYP, Hill's mean"], "in_general": "The cell is strained slightly along each independent direction, its atoms are relaxed, and the elastic constants are read from the stresses, in the ground state's own method and magnetic order. The moduli are Hill's means for a dense polycrystal at 0 K. They say how a perfect crystal gives at first, and nothing of when it yields or breaks. Our DFT code, VASP or ABINIT gives the forces and stresses, and our own scripts fit the constants to them. Outside our DFT code they also relax the atoms, and they correct VASP's stress for its cutoff."}, "notes": ["Our DFT code strained the relaxed crystal, in BLYP."], "caution": "Some of these results are doubtful; see the notes after them.", "structure": {"cell": {"a": 3.635, "c": 19.374}, "sites": [["Ca", "6c", 0, 0, 0.2685], ["N", "3a", 0, 0, 0]], "relaxed_in": "BLYP", "starting_structure": "a measured one from the Crystallography Open Database"}, "values": {"bulk_modulus_in_GPa": 33, "shear_modulus_in_GPa": 14, "Young's_modulus_in_GPa": 37}, "notes_on_the_results": {"notes": ["Elastic constants in GPa (atoms relaxed under strains of about 2%, x along a and y in the plane of a and b): C₁₁ = 97.7, C₁₂ = 27.4, C₁₃ = 4.8, C₃₃ = 50.3, C₄₄ = 2.7, C₁₄ = −1.2.", "A polycrystal, by Hill's mean: bulk modulus 32.9 GPa, shear modulus 14.0 GPa, Young's modulus 36.7 GPa, Poisson's ratio 0.31. The crystal is so anisotropic that the mean is only a rough guide, since Reuss's and Voigt's bounds put the shear modulus between 5.9 and 22.0 GPa."]}, "run_times": {"this_calculation": ["Our DFT code, BLYP relaxation in a fixed cell for the elastic constants, 4 runs (3 atoms, 20×20×20 k-mesh): from 23 s (4 steps) to 50 s (5 steps) on 16 vCPUs (AMD EPYC), summing to 2.2 min."]}}